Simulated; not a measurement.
{"formula": "Y2MgSi2", "space_group": "P4/mbm", "property": "surface energy and work function", "of": {"face": "(1 1 0)", "termination": "half a plane of Mg, with Y at 0.72 Å beneath it as cut"}, "method": {"name": "r²SCAN on a slab", "program": "dft", "known_error": "In our r²SCAN tests, work functions were 0.2 eV too low on average and up to 0.7 (37 faces of 16 crystals), and five elements' mean surface energies within 21% of measurement; compounds' are untested."}, "notes": ["The surface stress is rough: in our test on one face of a metal, it went from 0.8 to 1.9 N/m with the mesh and the thickness.", "The cut leaves half of one plane on each side, and a face that ends in a whole plane can have very different values.", "The cut breaks 18.7 Y–Mg (3.38 Å), 9.3 Mg–Si (2.87 Å) and 9.3 Y–Si (2.96 Å) bonds per nm², for the two new faces together.", "The slab is bare and stoichiometric. A learned potential (PET-OMat) chose its cut and starting positions, from which r²SCAN relaxed it. A reconstruction may have been missed, and no other thickness was tried."], "structure": {"cell": {"a": 7.182, "c": 4.22}, "sites": [["Y", "4g", 0.1788, 0.6788, 0], ["Mg", "2b", 0, 0, 0.5], ["Si", "4h", 0.3826, 0.8826, 0.5]], "relaxed_in": "r²SCAN", "starting_structure": "a calculated one from the Materials Project", "slab": {"atoms": 30, "thickness_A": 15.2, "surface_cell": {"a": 4.22, "b": 10.16, "gamma": 90.0}}}, "values": {"surface_energy_J_per_m2": 1.46, "work_function_eV": 3.35, "tensile_surface_stress_averaged_over_directions_N_per_m": 1.0, "outer_atoms_move_out_from_slab_middle_A": {"Mg": -0.1}}, "ground_state": {"method": "r²SCAN", "program": "dft", "energy_above_hull_meV_per_atom": 0, "magnetic_order": "none"}, "notes_on_the_results": {"notes": ["Another cut of this face gives 1.52 J/m², as the mean of its two sides."]}, "run_times": {"this_property": ["The learned potential PET-OMat, first guess at the structure, which DFT may not use (10 atoms): 11 s on 4 vCPUs (AMD EPYC).", "The learned potential PET-OMat, screening and relaxations of candidate slabs, 3 runs (at most 112 atoms): from 32 s (1 face) to 1.9 min (12 faces) on 16 vCPUs, summing to 3.0 min.", "r²SCAN relaxation in a fixed cell, 5 runs (cell with vacuum): from 36 s (20 atoms, 54 k-points, 5 steps) to 1.8 min (40 atoms, 24 k-points, 5 steps) on 16 vCPUs, summing to 5.2 min.", "r²SCAN single point, 9 runs: from 17 s (10 atoms, 1,040 k-points) to 93 s (40 atoms, 40 k-points, cell with vacuum) on 16 vCPUs (Intel Xeon), summing to 7.2 min.", "Together these used 4.1 vCPU-hours.", "These runs were for 5 cuts of its faces together."]}}